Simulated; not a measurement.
{"formula": "Ti2GaN", "space_group": "P6_3/mmc", "property": "relaxed structure and formation energy", "method": {"name": "r²SCAN", "program": "dft", "known_error": "On compounds other than oxides and halides in our tests, it missed measured formation enthalpies by 0.06 eV per atom and volumes by 1.6% on average."}, "notes": ["A learned potential took the relaxation's first steps, and DFT finished it. No distortion of lower symmetry was looked for, except any that an order of spins or orbitals brings, so the crystal may be unstable against one.", "The hull is built from a list of measured and predicted phases of these elements, in the same method. Most of those were relaxed by a learned potential and then loosely by DFT, which in a few left the potential's cell as it was.", "In our tests the cohesive energies of 22 transition metals missed by 0.4 eV per atom on average, and a compound carries its elements' errors in proportion.", "The states at the Fermi level are averaged over about 0.1 eV.", "The formation energy is relative to ω-Ti (lower in r²SCAN than its usual form), α-Ga and N₂ molecules.", "Our list of phases has no other structure of this formula, so none was compared."], "structure": {"cell": {"a": 2.997, "c": 13.263}, "sites": [["Ti", "4f", "1/3", "2/3", 0.5869], ["Ga", "2c", "1/3", "2/3", 0.25], ["N", "2a", 0, 0, 0]], "relaxed_in": "r²SCAN", "before_relaxation": {"source": "a calculated one from the Materials Project", "space_group": "P6_3/mmc", "cell": {"a": 3.001, "c": 13.27}, "sites": [["Ti", "4f", "1/3", "2/3", 0.5872], ["Ga", "2c", "1/3", "2/3", 0.25], ["N", "2a", 0, 0, 0]]}}, "values": {"formation_energy_eV_per_atom": -1.326, "energy_above_hull_meV_per_atom": 0, "cohesive_energy_eV_per_atom": 5.57, "band_gap_eV": 0.0, "states_at_fermi_level_per_eV_per_atom": 0.41, "unenhanced_sommerfeld_coefficient_mJ_per_K2_per_mol_of_atoms": 0.96, "density_g_per_cm3": 5.78, "volume_Å3_per_atom": 12.9, "magnetic_order": "none", "dimensions_of_bonding": 3, "is_polar": false, "nearest_neighbours_Å": {"Ti–N": 2.08, "Ti–Ga": 2.77}, "neighbours": {"Ti": "3 N at 2.08 Å, 3 Ga at 2.77 Å and 9 Ti (3 at 2.88 and 6 at 3.00 Å)", "Ga": "6 Ti at 2.77 Å and 6 Ga at 3.00 Å [anticuboctahedron]", "N": "6 Ti at 2.08 Å [NTi₆ octahedron]"}, "lowest_mixture_of_other_formulas": [{"formula": "GaTi4N3", "space_group": "P6_3/mmc", "share_of_atoms": 0.5, "formation_energy_eV_per_atom": -1.653, "structure_is_by_analogy": true}, {"formula": "Ti3GaN", "space_group": "Cmcm", "share_of_atoms": 0.312, "formation_energy_eV_per_atom": -1.175, "structure_is_from": "OQMD"}, {"formula": "TiGa2", "space_group": "I4_1/amd", "share_of_atoms": 0.188, "formation_energy_eV_per_atom": -0.483, "structure_is_from": "the Materials Project"}], "energy_above_that_mixture_meV_per_atom": -41}, "measured": ["The measured bulk modulus is 189 GPa, by x-ray diffraction under pressure, on a polycrystal (Manoun et al., Journal of Alloys and Compounds, 2010).", "Measured: density 5.75 g/cm³ (hexagonal, calculated from lattice parameters).", "Measured: density 5.75 g/cm³ (theoretical density from lattice parameters)."], "notes_on_the_results": {"notes": ["The relaxed crystal is itself among the listed phases, one from the Materials Project, and the Materials Project or the COD lists a sample in its space group.", "No lower state came from starting with parallel spins."]}, "run_times": {"relaxation_and_ground_state": ["r²SCAN single point, 5 runs (8 atoms): from 3 s (432 k-points, light settings) to 50 s (432 k-points, spin-polarised, light settings) on 4 vCPUs, summing to 77 s.", "r²SCAN relaxation (8 atoms, 432 k-points, 5 steps): 31 s on 4 vCPUs (AMD EPYC).", "r²SCAN single point with band energies (8 atoms, 507 k-points, bands at 174 k-points): 9 s on 4 vCPUs (AMD EPYC).", "Together these used 7.8 vCPU-minutes."]}}